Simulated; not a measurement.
{"material": "amorphous SiO₂/largely crystalline HfO₂ with an oxide layer of 75% Gd and 25% Lu", "family": "dipole layers between amorphous silica and largely crystalline hafnia", "design": {"dopant": "Gd", "codopant": "Lu", "share": 25}, "added_cations_1e14_per_cm2": {"Gd": 5.44, "Lu": 1.81}, "method": "Learned potentials made this structure. NEP89 quenched the two films, and PET-MAD relaxed them, and then, with every mass set to 25 u, melted the middle of the stack at 5000 K, held it at 3200 K for 4.5 ps, cooled it to 1400 K in 9 ps and then to 100 K, and relaxed it. r²SCAN in VASP at 420 eV (PAW, Γ point, dipole correction) then relaxed it for up to 12 steps, towards 0.12 eV/Å. Atoms tagged 0 stayed where the potentials put them, and those tagged 2 moved as one body. A threshold shift is the vacuum step of a blank, which is the same stack with a layer of HfO₂, less this stack's. The learned potential is poor for open 4f shells, so it melted Y in place of Gd, and only the DFT relaxation tells the two apart. There Gd is trivalent, with its 4f electrons held in the core, so their levels are left out of the gap. Our DFT code has no PAW file of Eu, Gd or Yb with 4f in the core, so VASP calculated these cells. The undoped ones are our DFT code's.", "check_against_measurements": "This method missed its check: for six elements, differences between mean shifts were 0.32 V off, where 0.25 was allowed and predicting no change gives 0.44. That supports a large change's direction, and not its size. The other quantities are unchecked. Measured with Gd alone, in other stacks: about −0.35 V from a cap of unknown dose, though +0.11 V without the gate's silicon overlayer (Caraveo-Frescas et al., Applied Physics Letters, 2012). No measured shift was compared for Lu.", "limits": "There is no silicon channel, gate metal or fixed charge, and the layer was put at the interface by hand. The potentials have no explicit long-range electrostatics. PET-MAD's energies favour large dipoles more than r²SCAN's do, so it probably exaggerates differences between layers. The slab's free faces can set its gap. The melt's height is fixed by an assumed volume for each oxide, which the added thickness mostly repeats.", "note": "This is one small glass. Its step scatters from glass to glass by 0.6 to 1.2 V, depending on the layer, so only the mean of many is a prediction. A state's shares are of its weight inside VASP's PAW spheres, and another division would give other shares.", "zero_of_the_shifts": "The blank only adds HfO₂ to HfO₂, which should shift nothing, yet its vacuum step lies 0.26 ± 0.05 V from that of the stack with no layer, for an unknown cause. So the zero of these shifts is unsure by about that much, and those from the blank were mostly more negative than the measured ones.", "threshold_shift_of_all_cells_V": {"mean": -0.464, "standard_error": 0.085, "cells": 128, "mean_from_the_stack_with_no_layer": -0.2}, "r2SCAN": {"vacuum_step_hafnia_less_silica_eV": -2.156, "slab_gap_eV": 3.712, "highest_filled_state_shares": {"Si": 0.01, "O": 0.88, "Hf": 0.0, "Gd": 0.03, "Lu": 0.09}, "lowest_empty_state_shares": {"Si": 0.0, "O": 0.15, "Hf": 0.85, "Gd": 0.0, "Lu": 0.0}, "threshold_shift_V": 0.463, "largest_force_left_eV_per_angstrom": 0.155, "dopants": {"Gd": {"effective_coordination_number": 4.92, "oxygen_bond_angstrom": 2.27, "share_of_its_oxygens_on_Si": 0.56, "share_of_its_oxygens_on_Hf": 0.48}, "Lu": {"effective_coordination_number": 4.69, "oxygen_bond_angstrom": 2.167, "share_of_its_oxygens_on_Si": 0.91, "share_of_its_oxygens_on_Hf": 0.0}}, "Si_O_Si_bridges": 38, "oxygens_on_one_Si": 20, "O_O_bonds": 0}, "structure_from_the_learned_potentials": {"cell_angstrom": [10.5, 10.5, 29.0], "elements": "Si O O O O O Si O O O O O Si Si O Si O O O Si O O O Si O Si Si Si O O Si Si O Si Si Si O O O Si Si O Si O O Si O O O O O Si O Si O O O O Si O Si O Si O O O O O O O O O O O O O O O Hf Hf O O O O O Hf Hf Hf Hf O O O O O O O Hf O Hf Hf O Hf O Hf Hf O O O O O Hf O O O O O O Hf O O O Hf O O Hf Hf O Hf O O Hf O Hf Hf O Hf O O O O O O Hf Hf O Gd Gd O O Lu O Lu Gd O O O Gd Gd O O O O Gd O", "tags": "11011111001111111000010010000111011000100000100000101010101000101110011111122212122121211121221121222221222111211212211212111112221221221112221111111111111111111111", "positions_angstrom": [[10.144, 2.273, 11.301], [1.631, 5.328, 10.134], [5.498, 1.942, 7.61], [6.145, 8.627, 19.396], [8.631, 2.711, 10.929], [7.454, 10.03, 11.084], [2.315, 6.578, 9.28], [2.916, 1.954, 16.376], [8.62, 5.064, 6.511], [3.021, 6.167, 7.817], [3.863, 3.48, 11.55], [10.408, 8.571, 15.096], [6.664, 8.692, 10.783], [7.192, 3.133, 11.477], [3.854, 6.008, 13.793], [8.755, 8.588, 15.074], [7.164, 4.771, 11.381], [2.45, 4.68, 5.608], [6.457, 4.384, 7.84], [3.416, 8.642, 6.072], [3.221, 0.674, 7.25], [8.233, 5.794, 9.065], [1.993, 8.897, 6.868], [6.089, 3.212, 6.788], [9.632, 5.839, 11.218], [8.752, 9.887, 7.133], [2.376, 6.126, 6.302], [6.188, 8.374, 7.623], [5.011, 3.895, 5.785], [3.764, 1.499, 9.704], [0.568, 5.188, 11.448], [4.525, 2.114, 11.057], [9.232, 0.253, 5.833], [8.111, 5.91, 10.676], [8.582, 5.681, 15.494], [0.744, 7.982, 7.394], [3.233, 3.182, 7.603], [9.786, 8.64, 7.305], [1.103, 7.62, 8.939], [7.53, 5.58, 7.627], [8.826, 3.444, 6.412], [0.48, 1.343, 7.451], [0.002, 1.269, 5.891], [3.533, 9.895, 5.041], [3.345, 7.186, 10.379], [3.462, 3.5, 6.004], [7.404, 2.807, 5.941], [4.726, 8.61, 7.005], [8.807, 0.345, 8.452], [3.287, 2.171, 5.097], [8.416, 9.733, 13.983], [3.953, 1.818, 8.152], [7.491, 5.549, 16.698], [2.821, 0.724, 5.644], [2.653, 5.607, 15.95], [9.991, 2.781, 5.484], [6.034, 2.499, 10.545], [9.069, 2.975, 7.954], [3.676, 4.844, 14.931], [6.768, 6.92, 7.205], [9.789, 1.638, 8.511], [0.836, 6.633, 6.464], [2.173, 2.266, 14.945], [7.237, 9.408, 6.959], [4.542, 0.792, 12.002], [0.153, 1.79, 9.846], [8.381, 7.028, 14.636], [3.229, 7.18, 5.391], [1.272, 0.677, 5.13], [7.509, 7.334, 11.056], [6.987, 2.432, 12.934], [6.076, 8.572, 9.235], [9.227, 0.178, 18.321], [3.685, 5.432, 20.318], [6.631, 3.315, 18.872], [10.12, 5.414, 23.909], [2.063, 5.42, 23.949], [7.631, 3.672, 22.141], [0.055, 0.146, 19.848], [0.915, 0.164, 23.529], [9.046, 1.96, 20.259], [10.157, 3.664, 21.952], [2.064, 8.913, 23.949], [8.678, 7.156, 18.574], [4.864, 5.426, 23.89], [10.348, 7.184, 19.777], [3.495, 8.918, 22.414], [7.921, 9.088, 18.463], [9.937, 3.438, 16.298], [0.464, 3.608, 11.731], [4.866, 1.925, 23.892], [1.178, 1.983, 20.049], [10.157, 7.166, 21.953], [4.906, 7.17, 21.932], [9.009, 9.008, 20.284], [5.782, 0.799, 14.907], [8.748, 5.422, 22.437], [1.38, 0.204, 18.224], [8.747, 1.922, 22.436], [0.915, 7.166, 23.531], [7.633, 7.174, 22.141], [6.156, 0.174, 23.524], [4.864, 8.923, 23.888], [10.481, 3.662, 19.857], [0.916, 3.665, 23.531], [2.377, 0.166, 22.131], [4.905, 3.669, 21.936], [0.981, 7.314, 18.026], [8.969, 5.31, 20.341], [0.941, 5.406, 19.846], [6.157, 3.673, 23.524], [3.922, 0.101, 18.07], [3.698, 8.97, 20.265], [7.304, 5.423, 23.953], [1.035, 3.366, 17.836], [2.379, 3.669, 22.134], [10.12, 8.922, 23.908], [7.776, 5.304, 18.64], [5.031, 4.191, 15.44], [2.066, 1.915, 23.948], [3.661, 7.254, 18.245], [6.157, 7.173, 23.521], [0.549, 2.254, 15.138], [2.041, 8.884, 13.074], [2.294, 8.822, 18.168], [4.788, 7.187, 19.835], [2.732, 3.622, 14.291], [3.496, 1.918, 22.417], [7.307, 1.925, 23.959], [7.629, 0.175, 22.142], [2.519, 1.918, 18.417], [7.304, 8.925, 23.954], [3.495, 5.421, 22.416], [4.999, 10.479, 19.744], [2.376, 7.169, 22.129], [8.747, 8.924, 22.435], [6.674, 0.444, 18.742], [6.08, 5.659, 19.582], [4.035, 1.851, 20.14], [4.904, 0.172, 21.935], [10.124, 1.915, 23.905], [10.155, 0.162, 21.95], [4.928, 3.831, 19.808], [8.018, 1.882, 18.463], [8.309, 2.189, 16.488], [1.74, 7.3, 14.674], [3.96, 0.09, 15.753], [8.507, 4.205, 14.774], [5.442, 8.709, 11.914], [3.412, 5.462, 11.858], [2.634, 8.841, 16.144], [6.689, 0.186, 12.945], [2.31, 5.443, 18.083], [2.48, 0.871, 14.186], [1.033, 8.873, 19.979], [3.671, 3.668, 18.335], [0.477, 10.365, 13.855], [6.649, 2.876, 15.066], [1.417, 5.892, 12.623], [9.142, 3.76, 18.281], [10.116, 5.466, 16.098], [8.01, 8.877, 16.495], [3.464, 9.338, 11.548], [10.31, 1.118, 12.354]]}, "structure_after_r2SCAN": {"cell_angstrom": [10.5, 10.5, 29.0], "elements": "Si O O O O O Si O O O O O Si Si O Si O O O Si O O O Si O Si Si Si O O Si Si O Si Si Si O O O Si Si O Si O O Si O O O O O Si O Si O O O O Si O Si O Si O O O O O O O O O O O O O O O Hf Hf O O O O O Hf Hf Hf Hf O O O O O O O Hf O Hf Hf O Hf O Hf Hf O O O O O Hf O O O O O O Hf O O O Hf O O Hf Hf O Hf O O Hf O Hf Hf O Hf O O O O O O Hf Hf O Gd Gd O O Lu O Lu Gd O O O Gd Gd O O O O Gd O", "tags": "11011111001111111000010010000111011000100000100000101010101000101110011111122212122121211121221121222221222111211212211212111112221221221112221111111111111111111111", "positions_angstrom": [[10.202, 2.278, 11.277], [1.675, 5.316, 10.108], [5.498, 1.942, 7.61], [6.356, 8.684, 19.289], [8.725, 2.783, 10.841], [7.53, 10.044, 11.021], [2.33, 6.582, 9.266], [3.151, 1.971, 16.281], [8.62, 5.064, 6.511], [3.021, 6.167, 7.817], [3.965, 3.491, 11.478], [10.475, 8.619, 15.033], [6.744, 8.696, 10.753], [7.276, 3.161, 11.391], [4.068, 6.032, 13.642], [8.827, 8.611, 14.988], [7.209, 4.796, 11.339], [2.45, 4.68, 5.608], [6.457, 4.384, 7.84], [3.416, 8.642, 6.072], [3.221, 0.674, 7.25], [8.278, 5.793, 9.043], [1.993, 8.897, 6.868], [6.089, 3.212, 6.788], [9.702, 5.809, 11.21], [8.752, 9.887, 7.133], [2.376, 6.126, 6.302], [6.188, 8.374, 7.623], [5.011, 3.895, 5.785], [3.82, 1.465, 9.706], [0.646, 5.168, 11.437], [4.63, 2.116, 11.015], [9.232, 0.253, 5.833], [8.188, 5.922, 10.649], [8.831, 5.696, 15.322], [0.744, 7.982, 7.394], [3.233, 3.182, 7.603], [9.786, 8.64, 7.305], [1.109, 7.613, 8.941], [7.53, 5.58, 7.627], [8.826, 3.444, 6.412], [0.48, 1.343, 7.451], [0.002, 1.269, 5.891], [3.533, 9.895, 5.041], [3.389, 7.185, 10.34], [3.462, 3.5, 6.004], [7.404, 2.807, 5.941], [4.726, 8.61, 7.005], [8.807, 0.345, 8.452], [3.287, 2.171, 5.097], [8.432, 9.738, 13.917], [3.953, 1.818, 8.152], [7.825, 5.483, 16.591], [2.821, 0.724, 5.644], [2.894, 5.668, 15.845], [9.991, 2.781, 5.484], [6.126, 2.502, 10.468], [9.069, 2.975, 7.954], [3.915, 4.916, 14.818], [6.768, 6.92, 7.205], [9.789, 1.638, 8.511], [0.836, 6.633, 6.464], [2.412, 2.319, 14.855], [7.237, 9.408, 6.959], [4.695, 0.812, 11.977], [0.198, 1.741, 9.837], [8.485, 7.048, 14.524], [3.229, 7.18, 5.391], [1.272, 0.677, 5.13], [7.61, 7.356, 11.025], [7.108, 2.436, 12.84], [6.086, 8.564, 9.237], [9.447, 0.205, 18.216], [3.936, 5.474, 20.197], [6.909, 3.36, 18.812], [10.381, 5.456, 23.783], [2.324, 5.462, 23.822], [7.892, 3.714, 22.014], [0.285, 0.193, 19.729], [1.176, 0.207, 23.403], [9.303, 2.0, 20.145], [10.419, 3.706, 21.826], [2.326, 8.956, 23.822], [8.882, 7.197, 18.49], [5.126, 5.468, 23.764], [10.565, 7.223, 19.658], [3.757, 8.961, 22.288], [8.124, 9.132, 18.384], [10.179, 3.513, 16.202], [0.559, 3.587, 11.72], [5.128, 1.967, 23.766], [1.424, 2.027, 19.936], [10.418, 7.208, 21.826], [5.167, 7.213, 21.806], [9.242, 9.051, 20.181], [5.996, 0.837, 14.83], [9.009, 5.464, 22.31], [1.6, 0.256, 18.126], [9.009, 1.964, 22.31], [1.177, 7.209, 23.405], [7.894, 7.216, 22.015], [6.417, 0.216, 23.398], [5.126, 8.965, 23.762], [10.732, 3.697, 19.746], [1.178, 3.708, 23.405], [2.638, 0.208, 22.004], [5.166, 3.711, 21.81], [1.179, 7.336, 17.928], [9.192, 5.347, 20.23], [1.156, 5.447, 19.759], [6.419, 3.715, 23.397], [4.132, 0.119, 17.969], [3.943, 9.014, 20.184], [7.566, 5.466, 23.827], [1.282, 3.408, 17.741], [2.641, 3.711, 22.008], [10.382, 8.964, 23.782], [8.017, 5.331, 18.538], [5.269, 4.286, 15.357], [2.328, 1.957, 23.822], [3.88, 7.352, 18.146], [6.419, 7.216, 23.394], [0.792, 2.312, 15.085], [2.16, 8.935, 13.019], [2.474, 8.86, 18.052], [5.016, 7.244, 19.719], [2.976, 3.672, 14.21], [3.758, 1.96, 22.29], [7.569, 1.967, 23.832], [7.891, 0.217, 22.016], [2.758, 1.95, 18.312], [7.566, 8.967, 23.828], [3.757, 5.463, 22.29], [5.218, 10.518, 19.627], [2.638, 7.211, 22.003], [9.009, 8.966, 22.309], [6.913, 0.508, 18.683], [6.267, 5.713, 19.349], [4.273, 1.886, 20.038], [5.165, 0.214, 21.809], [10.386, 1.958, 23.779], [10.417, 0.204, 21.823], [5.184, 3.874, 19.688], [8.27, 1.92, 18.363], [8.589, 2.243, 16.404], [1.79, 7.281, 14.612], [4.153, 0.063, 15.618], [8.778, 4.218, 14.615], [5.533, 8.717, 11.892], [3.505, 5.458, 11.775], [2.722, 8.871, 16.055], [6.81, 0.221, 12.863], [2.581, 5.48, 18.003], [2.688, 0.931, 14.071], [1.245, 8.916, 19.854], [3.942, 3.668, 18.228], [0.641, 10.437, 13.854], [6.873, 2.917, 14.984], [1.516, 5.883, 12.596], [9.405, 3.802, 18.18], [10.404, 5.543, 15.862], [8.115, 8.878, 16.436], [3.561, 9.365, 11.435], [10.277, 1.144, 12.37]]}, "run_times": ["melt and quench of 2 cells with the learned potential PET-MAD, 64 runs (164 atoms): 1,991 to 5,593 s each on 4 vCPUs (AMD EPYC, Intel Xeon).", "r²SCAN relaxation in VASP, 128 runs (164 atoms): 2,190 to 6,919 s each on 16 vCPUs (AMD EPYC, Intel Xeon).", "a step, with no result as it stopped with an error, 8 runs: 3,705 to 4,633 s each on 16 vCPUs (AMD EPYC, Intel Xeon)."]}